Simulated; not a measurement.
{"formula": "BiTeSe", "space_group": "C2/m", "property": "refractive index and optical absorption", "method": {"name": "r²SCAN with spin–orbit coupling, by independent particles, with the shift that would give HSE06's gap without the coupling, and without excitons, local fields or phonons", "program": "dft", "known_error": "In our tests it missed 15 measured gaps of compounds of Tl, Pb or Bi by 0.4 eV on average, mostly too low, and eight refractive indices were 4% too high."}, "notes": ["Each transition is smeared by 0.1 eV, which limits how well an onset is placed.", "The remaining notes are on the crystal's structure and ground state.", "The ground state's two gaps alone don't show whether spin–orbit coupling has inverted the bands.", "Without spin–orbit coupling, the gap in r²SCAN+rVV10 of a compound of Pb, Bi or Po can be far wider than the real one, as it is in PbTe and Bi₂Te₃.", "With spin–orbit coupling a gap in r²SCAN+rVV10 is usually too narrow, unless the bands are inverted, so it needn't be nearer the real one than the gap without."], "values": {"refractive_index_at_long_wavelengths": 4.67, "electronic_permittivity": 21.8, "refractive_index_at_589_nm": 4.47, "refractive_index_at_589_nm_by_polarisation": {"at 41° from c": 4.1, "along b": 4.62, "at 24° from a": 4.67}, "birefringence_at_long_wavelengths": 1.476, "birefringence_at_589_nm": 0.572, "abbe_number": null, "onset_of_direct_absorption_at_1_per_μm_eV": 0.55, "onset_above_band_gap_eV": 0.03, "onset_of_direct_absorption_at_10_per_μm_eV": 0.77, "direct_absorption_at_589_nm_per_μm": 31, "efficiency_of_an_ideal_solar_cell_0.5_μm_thick_by_direct_absorption_percent": 15.6}, "structure": {"cell": {"a": 15.95, "b": 4.333, "c": 5.95, "beta": 106.44}, "sites": [["Bi", "4i", 0.1621, 0, 0.2492], ["Te", "4i", 0.4809, 0, 0.7525], ["Se", "4i", 0.2086, 0, 0.7227]], "relaxed_in": "r²SCAN+rVV10", "starting_structure": "a calculated one from the Alexandria database"}, "ground_state": {"method": "r²SCAN+rVV10", "program": "dft", "energy_above_hull_meV_per_atom": 52, "magnetic_order": "none"}, "notes_on_the_results": {"notes": ["Every transition is moved up by 0.28 eV, which without the coupling would make the least direct gap 0.76 eV, as in HSE06. The coupling narrows r²SCAN's least direct gap by 0.21 eV, to 0.27 eV, which the shift makes 0.55 eV. It narrows r²SCAN's band gap by 0.15 eV, and the same change turns the 0.68 eV in HSE06 into 0.53 eV.", "Some polarisation reaches 1 per μm at 0.55 eV, and at 0.75 eV all of them do, a spread of 0.20 eV. The first polarisation lies at 9° from c and the last nearly perpendicular to the bc plane, 88° apart.", "Up to 8 eV, the mean ε₂, smoothed, has peaks of 14 at 0.9 eV, 18 at 2.4 eV and 19 at 3.5 eV.", "Light of 589 nm lies above the direct gap, so the index there is the real part of a complex one, which we haven't tested and which can change fast with the wavelength. The mean index doesn't rise from 656 nm to 486, where it is 4.06 and 3.71, so it has no Abbe number.", "Sunlight (AM1.5G) offers 66.0 mA/cm² above the band gap of 0.53 eV, of which a film 500 nm thick on a mirror, with no reflection at its front, absorbs 64.0. With only the radiative loss of a perfect absorber with that gap, a film's efficiency would be 15.6%. That is as uncertain as the absorption near the edge.", "Without the coupling, by the same functional and shift, absorption would reach 1 per μm at 0.76 eV, which is 0.08 eV above its band gap of 0.68 eV; the spread between polarisations would be 0.52 eV; at 589 nm the absorption would be 15 per μm and the index 4.33; a film's efficiency would be 21.0%.", "Local fields, which are strong in a molecule or a molecular ion, would lower the index most along its bonds, and can halve the birefringence. The shift exceeds the unshifted direct gap with the coupling, so the strength of the absorption near the edge is uncertain.", "HSE06's own gap with the coupling is 0.30 eV, where this spectrum takes 0.53."]}, "run_times": {"this_property": ["r²SCAN single point, 2 runs (6 atoms): 4 s (48 k-points) and 12 s (200 k-points) on 4 vCPUs (AMD EPYC).", "r²SCAN single point with band energies (6 atoms, 120 k-points, bands at 184 k-points): 9 s on 16 vCPUs (AMD EPYC).", "r²SCAN single point with band energies, 4 runs (6 atoms, 120 k-points): from 11 s (bands at 30 k-points) to 15 s (bands at 71 k-points) on 4 vCPUs (AMD EPYC), summing to 52 s.", "HSE06 single point with band energies (6 atoms, 100 k-points, bands at 8 k-points): 27 s on 16 vCPUs (AMD EPYC).", "r²SCAN+SOC single point with band energies (6 atoms, 80 k-points, with a search for the band edges over many further k-points): 12 s on 16 vCPUs (AMD EPYC).", "r²SCAN+SOC ground state and band symmetries (6 atoms, 6×6×6 k-mesh): 47 s on 16 vCPUs (AMD EPYC).", "r²SCAN+SOC single point with independent-particle optics (6 atoms, 288 k-points, 2,304-point k-mesh for the optics, 70 empty bands): 23 min on 16 vCPUs (AMD EPYC).", "r²SCAN single point with independent-particle optics (6 atoms, 288 k-points, 2,304-point k-mesh for the optics, 35 empty bands): 98 s on 16 vCPUs (AMD EPYC).", "r²SCAN single point with independent-particle optics (6 atoms, 200 k-points, 35 empty bands): 15 min on 4 vCPUs (AMD EPYC).", "Together these used 8.1 vCPU-hours."]}}